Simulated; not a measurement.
{"formula": "Ni3VTe2S2", "space_group": "Cmm2", "property": "electric field gradients and quadrupole couplings", "method": {"name": "r²SCAN", "program": "our DFT code", "known_error": "In our tests on 74 crystals, none a known magnet or with a U, 83 quadrupole couplings lay typically 10% from the measured ones, but small ones can be far off, and in four salts with nearly degenerate d orbitals Fe's Mössbauer splittings were mostly 1.6 to 3 times too large."}, "notes": ["The gradients are for atoms at rest. Vzz is the tensor's principal value of largest size. A coupling is the size of eQVzz/h, for the isotope's tabulated quadrupole moment Q (Stone, IAEA, INDC(NDS)-0833, 2021). A site's number counts its element's sites in the structure's order.", "Spin–orbit coupling is left out, which can move the gradients at and beside Te. In our tests it moved some heavy elements' by next to nothing, and Bi's in Bi₂Se₃ by over half.", "The gradients are those of the magnetic state, whose order, uneven filling of the orbitals or slight distortion can give a site a gradient or an asymmetry that the structure's symmetry forbids. Where it makes a site's atoms differ, the largest is given. An NQR line leaves out the hyperfine field of that order, which would split it.", "The remaining notes are on the crystal's structure and ground state.", "Without a U, r²SCAN can turn an insulating sulfide or selenide with moments into a metal, as r²SCAN did GaV₄S₈ in our tests, though most such metals had no gap in HSE06 either."], "caution": "Some of these results are doubtful; see the notes after them.", "values": {"sites": {"Ni1": {"Vzz_1e21_V_per_m2": -0.85, "asymmetry": 0.62, "isotope": "61Ni", "quadrupole_coupling_size_MHz": 3.32, "highest_NQR_line_MHz": 1.76}, "Ni2": {"Vzz_1e21_V_per_m2": 1.89, "asymmetry": 0.11, "isotope": "61Ni", "quadrupole_coupling_size_MHz": 7.41, "highest_NQR_line_MHz": 3.71}, "V": {"Vzz_1e21_V_per_m2": 0.6, "asymmetry": 0.29, "Vzz_axis": "along b", "isotope": "51V", "quadrupole_coupling_size_MHz": 0.749, "highest_NQR_line_MHz": 0.159}, "Te": {"Vzz_1e21_V_per_m2": -19.7, "asymmetry": 0.56}, "S": {"Vzz_1e21_V_per_m2": -5.84, "asymmetry": 0.03, "isotope": "33S", "quadrupole_coupling_size_MHz": 9.81, "highest_NQR_line_MHz": 4.9}}}, "structure": {"cell": {"a": 7.646, "b": 7.784, "c": 5.462}, "sites": [["Ni", "2a", 0, 0, 0], ["Ni", "4c", 0.25, 0.25, 0.444], ["V", "2a", 0, 0, 0.4819], ["Te", "4e", 0, 0.2685, 0.7445], ["S", "4d", 0.2317, 0, 0.2456]], "relaxed_in": "r²SCAN", "starting_structure": "a calculated one from the Open Quantum Materials Database"}, "ground_state": {"method": "r²SCAN", "program": "our DFT code", "energy_above_hull_meV_per_atom": 86, "magnetic_order": "ferromagnetic", "kind_of_order_is_decided_in_this_method": false}, "notes_on_the_results": {"notes": ["By Löwdin's projections, V's d orbitals hold 4.06 electrons, and dxy + dx²−y² − (dxz + dyz)/2 − dz² is −0.07, with z along the axis of Vzz. These counts move charge from anions to cations, so they compare only between sites with like neighbours, and to about 0.03 electron. A positive imbalance makes Vzz more positive, but uneven p orbitals, which aren't counted, often outweigh it.", "The gradient at Ni1 and Ni2 is less sure than the known error says. In our repeats of gradients over 0.3 × 10²¹ V/m² that passed our other checks, our DFT code's and VASP's sizes differed by over a quarter at 17 of 48 sites of Ni and 12 of 44 of Ir, against 4% of all others.", "At Ni1, Ni2, Te and S, a coarser mesh of k-points may change the gradient by up to a quarter, or by 0.04 × 10²¹ V/m² where it is small.", "The remaining notes are on the crystal's structure and ground state.", "The magnetic order is undecided, since the lowest states are too close to rank with confidence. DFT often gives a metal weak moments that the real one lacks, so this one's may not be real."]}, "run_times": {"this_property": ["Our DFT code, r²SCAN single point with electric field gradients, 2 runs (8 atoms, spin-polarised): 2.1 min (1,152 k-points) and 3.9 min (2,420 k-points) on 16 vCPUs (AMD EPYC).", "Our DFT code, r²SCAN single point (8 atoms, 600 k-points, spin-polarised): 70 s on 16 vCPUs (AMD EPYC).", "Together these used 1.9 vCPU-hours."]}}